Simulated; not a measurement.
{"formula": "NaY(PO4)F", "space_group": "C2/m", "property": "spin–orbit splittings at the band edges", "method": {"name": "r²SCAN with spin–orbit coupling", "program": "dft", "known_error": "In our tests on 11 semiconductors with no atom heavier than tellurium, r²SCAN's split-off energies were typically 5% under the measured ones (in Carrier and Wei, arXiv:cond-mat/0403409), while its gaps are usually too narrow, and its spin splittings have had only one test against measurement (Sakano et al., arXiv:1205.3005)."}, "notes": ["The bands, and so the gap, were made self-consistent with spin–orbit coupling, with no atom moved.", "The crystal has an inversion, which with time reversal keeps every level twofold, so no band's spins are split.", "Coordinates of k are in the reciprocal axes of the conventional cell.", "The remaining notes are on the crystal's structure and ground state.", "The gap in r²SCAN is typically 20 to 30% too narrow, by our tests."], "structure": {"cell": {"a": 8.916, "b": 6.936, "c": 6.472, "beta": 105.99}, "sites": [["Na", "4g", 0, 0.205, 0], ["Y", "4i", 0.2172, 0, 0.6175], ["P", "4i", 0.346, 0, 0.2233], ["O", "4i", 0.2411, 0, 0.992], ["O", "4i", 0.4821, 0, 0.7744], ["O", "8j", 0.1938, 0.3243, 0.6544], ["F", "4i", 0.0192, 0, 0.3096]], "relaxed_in": "r²SCAN", "starting_structure": "a calculated one from the Materials Project"}, "values": {"r²SCAN_gap_without_the_coupling_eV": 6.43, "r²SCAN_gap_with_the_coupling_eV": 6.43, "valence_top_at": "near k = (0.4, 0.01, 0.36)", "conduction_bottom_at": "Γ", "valence_spin_splitting_meV": 0, "valence_spin_splitting_coefficient_α_eV_Å": 0, "conduction_spin_splitting_meV": 0, "conduction_spin_splitting_coefficient_α_eV_Å": 0}, "ground_state": {"method": "r²SCAN", "program": "dft", "energy_above_hull_meV_per_atom": 2, "magnetic_order": "none"}, "notes_on_the_results": {"notes": ["Without the coupling, neither edge is a threefold level that lies clear of the other bands, so no split-off energy is given."]}, "run_times": {"this_property": ["r²SCAN+SOC single point with band energies (16 atoms, 48 k-points, with a search for the band edges over many further k-points): 11 s on 16 vCPUs (AMD EPYC)."]}}